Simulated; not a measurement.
{"formula": "HfTi2Mn", "space_group": "Immm", "property": "surface energy and work function", "of": {"face": "(0 0 1)", "termination": "Ti, with HfMn at 1.95 Å beneath it as cut"}, "method": {"name": "r²SCAN on a slab", "program": "dft", "known_error": "In our r²SCAN tests, work functions were 0.2 eV too low on average and up to 0.7 (37 faces of 16 crystals), and five elements' mean surface energies within 21% of measurement; compounds' are untested."}, "notes": ["The surface stress is rough: in our test on one face of a metal, it went from 0.8 to 1.9 N/m with the mesh and the thickness.", "The cut breaks 28.1 Hf–Ti (3.09 Å) and 28.1 Ti–Ti (2.86 Å) bonds per nm², for the two new faces together.", "The slab is bare and stoichiometric. A learned potential (PET-OMat) chose its cut and starting positions, from which r²SCAN relaxed it. A reconstruction may have been missed, and no other thickness was tried.", "The values leave out spin–orbit coupling."], "structure": {"cell": {"a": 3.103, "b": 4.584, "c": 9.245}, "sites": [["Hf", "2a", 0, 0, 0], ["Ti", "4j", 0.5, 0, 0.2892], ["Mn", "2c", 0.5, 0.5, 0]], "relaxed_in": "r²SCAN", "starting_structure": "a calculated one from the Alexandria database", "slab": {"atoms": 12, "thickness_A": 13.9, "surface_cell": {"a": 3.1, "b": 4.58, "gamma": 90.0}}}, "values": {"surface_energy_J_per_m2": 2.36, "work_function_eV": 2.83, "tensile_surface_stress_averaged_over_directions_N_per_m": 1.0, "outer_atoms_move_out_from_slab_middle_A": {"Ti": -0.24}}, "ground_state": {"method": "r²SCAN", "program": "dft", "energy_above_hull_meV_per_atom": 21, "magnetic_order": "none"}, "run_times": {"this_property": ["The learned potential PET-OMat, first guess at the structure, which DFT may not use (4 atoms): 12 s on 4 vCPUs (AMD EPYC).", "The learned potential PET-OMat, screening and relaxations of candidate slabs, 3 runs (at most 112 atoms): from 28 s (1 face) to 1.9 min (13 faces) on 16 vCPUs (AMD EPYC), summing to 2.9 min.", "r²SCAN relaxation in a fixed cell, 4 runs (cell with vacuum): from 15 s (12 atoms, 96 k-points, 4 steps) to 81 s (32 atoms, 48 k-points, 6 steps) on 16 vCPUs (AMD EPYC), summing to 3.2 min.", "r²SCAN single point, 5 runs: from 16 s (12 atoms, 216 k-points, cell with vacuum) to 83 s (32 atoms, 108 k-points, cell with vacuum) on 16 vCPUs, summing to 4.1 min.", "r²SCAN single point, 3 runs (4 atoms): from 52 s (3,132 k-points) to 2.0 min (3,240 k-points) on 4 vCPUs, summing to 4.9 min.", "Together these used 3.1 vCPU-hours.", "These runs were for 4 cuts of its faces together."]}}